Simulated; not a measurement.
{"property": "formation energy and charge levels of a defect in a 2D semiconductor or insulator", "host": "monolayer InSe (GaSe type)", "formula": "InSe", "defect": "an interstitial of Se inside the layer", "symbol": "Se_i", "series": ["Interstitials in monolayer InSe, with what is put in changing", "Monolayers with Se as an interstitial, with the host changing"], "method": "Plane-wave PAW DFT in our DFT code, on a free-standing monolayer that repeats only in its plane, with no symmetry and no vibrations. r²SCAN+rVV10 made 80 rough relaxations in a cell of 36 sites at one k-point, from different sites, remade bonds, random moves and net spins, and from the lowest neutral shapes among 120 relaxations in the learned potential PET-MAD and in another. r²SCAN+rVV10 relaxed the lowest few at each charge in the main cell of 144 sites at Γ, and HSE06, which has no dispersion here, relaxed the lowest few of those, and each charge's shape at the next. r²SCAN+rVV10 also tried HSE06's lowest. rev-vdW-DF2 relaxed only r²SCAN+rVV10's lowest, or failing that HSE06's. Each of these three functionals has its own lattice, which is held. Forces were brought under 0.025 eV/Å. The charges from −2 to +2 were tried. The screened hybrid is a single point on HSE06's structure. It is r²SCAN with a share of exact exchange that follows the sheet's calculated screening, from 14% at short range to 100% at long range. Spin–orbit coupling is only in the values that name it, which are single points with any moment along the normal. Each listed charge's lowest state in the main cell was tested by our DFT code's search for lower electronic states. A charged cell is corrected to a lone defect by our own form of the dielectric-slab correction (after Komsa and others, Phys. Rev. X 4, 031044), with r²SCAN+rVV10's static polarisabilities and the far atoms' potentials.", "lab_check_and_known_error": "This kind missed its lab check for levels, sites and ionisation energies, and passed it for the type of doping. The levels were measured by tunnelling in Mo and W dichalcogenides on substrates, while these sheets are free, and are themselves uncertain by 0.1 to 0.35 eV. With spin–orbit shifts added, HSE06's one-electron levels missed 21 measured depths by 0.30 eV on average (14% of the gap, against a mark of 10%), mostly by being shallower, and ordered 87% of clearly different pairs rightly. Its charge transition levels missed 12 by 0.29 eV (15%), the screened hybrid's by 0.27 (14%), and both ordered only 55% rightly. HSE06 had the measured type of doping in 24 of 26 cases, and the site, shape or spin in 10 of 14, some of them measured on thicker crystals, and two hosts' ionisation energies missed by 3% on average. Before doubtful measurements were set aside those were 25 of 29, 10 of 15 and, for three hosts, 6%. No formation energy was checked against a measurement. In r²SCAN+rVV10, and mostly in Mo and W dichalcogenides, a cell about twice as large moved formation energies and levels by 0.02 eV on average (under 1% of the mean energy or gap), though a shallow carrier's can move by 0.2. In that functional VASP repeated 49 formation energies to 0.02 eV on average (0.7% of their mean size), and 99 levels to under 0.01 eV (0.3% of the gap). In 59 cases from across this kind, a search with three times the starts found an HSE06 state that was over 0.1 eV lower (4% of a typical gap) at 10 of 195 charges, by up to 0.85 eV, though at none in a Mo or W dichalcogenide.", "definitions": "A defect counts as named while its guests stay near their sites and no other atom leaves its own by most of a bond. Other defects of the same atoms, such as swaps, weren't searched in full. Charge transition levels are thermodynamic, between the lowest shapes and spins found at each charge, and include the weakly screened energy of charging a sheet in vacuum. Of the band gaps, only the screened hybrid's and G₀W₀'s have that energy too, so a level just beyond another method's edge (a negative depth) can be inside a free sheet's gap. The screened hybrid's depths can be a few tenths of an eV too large, as its gap is mostly wider than G₀W₀'s and lacks spin–orbit coupling. A substrate or a dielectric would narrow the gap, and make donors and acceptors shallower. A carrier spreads over the cell if its mean weight on the outer half of the atoms is over 60% of that on all. A charge that is only such a carrier isn't counted, and a method that doesn't hold a charge has no value for its levels. A defect that is positive at mid-gap acts as a donor, and one that is negative as an acceptor, while a neutral one may still be a deep trap. There two charges are given where a level lies within 0.1 eV, and a neutral defect's spread carrier counts as given up. The screening length is 2π times the in-plane polarisability. One-electron levels are Kohn–Sham eigenvalues above that method's valence band, aligned by the far atoms with no charge correction. They're among the ten bands on either side of the last filled one, less those that spread over the cell. Without spin or spin–orbit coupling each holds two electrons. HSE06's solid reservoirs have r²SCAN+rVV10's cells, which are scaled to its own minimum unless they hold layers, chains or molecules. In a limit that is rich in one of the host's elements, the monolayer sets the other's, and no further compound is considered. A method in which the monolayer is unstable against its elements has no such limits. Heights count from the bent sheet, and nearest atoms are in Å from the defect's middle, with z along the normal. Moments are Hirshfeld's. A small v is a vacancy.", "notes": ["Se_i(0) ended with another shape in rev-vdW-DF2 than it started with.", "At the charge -1, r²SCAN+rVV10 didn't hold a further electron at the defect.", "In r²SCAN+rVV10 the level to the charge -2 lies well inside the conduction band, and isn't listed.", "In the screened hybrid the charge +2 is stable over less than 0.15 eV, which is within the method's error.", "In the screened hybrid the charge +1 is stable over less than 0.15 eV, which is within the method's error."], "host_values": {"lattice_constants_Å": {"HSE06": [4.039], "r²SCAN+rVV10": [4.007], "rev-vdW-DF2": [4.049]}, "bonds_in_HSE06_Å": {"In–Se": [2.65], "In–In": [2.8]}, "band_gap_eV": {"HSE06": 2.27, "screened hybrid": 3.18, "r²SCAN+rVV10": 2.07, "rev-vdW-DF2": 1.46, "r²SCAN+rVV10 with spin–orbit coupling": 2.05, "G₀W₀ from r²SCAN, on HSE06's structure": 3.02}, "valence_band_from_the_vacuum_eV": {"HSE06": -6.43, "screened hybrid": -6.95, "r²SCAN+rVV10": -6.27, "rev-vdW-DF2": -6.16, "r²SCAN+rVV10 with spin–orbit coupling": -6.24}, "static_screening_length_in_r²SCAN+rVV10_Å": 40.1, "carriers_trapped_by_the_perfect_sheet": {"about": "In the same cells and methods, the sheet with no defect was searched for a pair of holes or of electrons that traps itself, from joined atoms and broken bonds, and in HSE06 for a single carrier, from a few distortions. A positive depth means that they are lower trapped than in the band, and a negative one that the state is metastable. No barrier to trapping was calculated, and none of this was checked against a measurement.", "states": [{"carriers": "a hole", "structure_in_HSE06": "No bond is made or broken. The largest moment is 0.09 μB, on Se.", "transition": "(+1/0)", "above_the_valence_band_eV": {"HSE06": -0.24, "screened hybrid": 0.2}}, {"carriers": "two holes", "structure_in_HSE06": "One In lies 1.09 Å outwards from a site of In, with 3 Se at 2.52 Å. One In lies 1.09 Å outwards from a site of In, with 3 Se at 2.52 Å. Those two sites are 2.80 Å apart, one above the other.", "transition": "(+2/0)", "above_the_valence_band_eV": {"HSE06": -0.41, "screened hybrid": -0.05, "r²SCAN+rVV10": -0.74}}]}, "formation_energy_eV_per_formula_unit": {"HSE06": -1.29, "r²SCAN+rVV10": -1.2, "rev-vdW-DF2": -0.89}}, "formation_energy_when_neutral_eV": {"from solid Se (P3_121)": {"HSE06": 0.07, "r²SCAN+rVV10": 0.04, "rev-vdW-DF2": 0.19}, "In-rich": {"HSE06": 1.36, "r²SCAN+rVV10": 1.24, "rev-vdW-DF2": 1.08}, "Se-rich": {"HSE06": 0.07, "r²SCAN+rVV10": 0.04, "rev-vdW-DF2": 0.19}}, "energy_released_as_the_free_neutral_atom_joins_the_sheet_eV": {"HSE06": 2.3, "r²SCAN+rVV10": 2.66, "rev-vdW-DF2": 2.63}, "charge_with_the_Fermi_level_at_mid_gap": {"HSE06": "0", "screened hybrid": "0", "r²SCAN+rVV10": "0", "rev-vdW-DF2": "0"}, "charges_stable_within_the_gap": {"HSE06": [0], "screened hybrid": [2, 1, 0]}, "charge_transition_levels": [{"transition": "(+2/+1)", "caution": "Some of these results are doubtful; see the notes after them.", "from_the_vacuum_eV": {"HSE06": -6.47, "screened hybrid": -6.62, "r²SCAN+rVV10": -6.67, "rev-vdW-DF2": -6.69, "r²SCAN+rVV10 with spin–orbit coupling": -6.67}, "above_the_valence_band_eV": {"HSE06": -0.04, "screened hybrid": 0.33, "r²SCAN+rVV10": -0.4, "rev-vdW-DF2": -0.53, "r²SCAN+rVV10 with spin–orbit coupling": -0.43}, "below_the_conduction_band_eV": {"HSE06": 2.3, "screened hybrid": 2.85, "r²SCAN+rVV10": 2.47, "rev-vdW-DF2": 1.99, "r²SCAN+rVV10 with spin–orbit coupling": 2.48}, "notes_on_the_results": {"caution": ["In the screened hybrid the perfect sheet's own level for trapped holes is deeper than this one or within 0.2 eV of it, so in this step the defect holds them little better, if at all."]}}, {"transition": "(+1/0)", "from_the_vacuum_eV": {"HSE06": -6.44, "screened hybrid": -6.52, "r²SCAN+rVV10": -6.43, "rev-vdW-DF2": -6.37, "r²SCAN+rVV10 with spin–orbit coupling": -6.42}, "above_the_valence_band_eV": {"HSE06": 0.0, "screened hybrid": 0.43, "r²SCAN+rVV10": -0.16, "rev-vdW-DF2": -0.21, "r²SCAN+rVV10 with spin–orbit coupling": -0.18}, "below_the_conduction_band_eV": {"HSE06": 2.27, "screened hybrid": 2.75, "r²SCAN+rVV10": 2.23, "rev-vdW-DF2": 1.67, "r²SCAN+rVV10 with spin–orbit coupling": 2.22}}], "agreement_of_the_methods": "HSE06, r²SCAN+rVV10 and rev-vdW-DF2 agree on the sign of the formation energy from the elements, and span 0.15 eV, or 79% of the largest. HSE06, screened hybrid, r²SCAN+rVV10 and rev-vdW-DF2 agree on its charge at mid-gap. From the vacuum, the 4 functionals' (+2/+1) levels span 0.22 eV, or 10% of HSE06's gap. From the vacuum, the 4 functionals' (+1/0) levels span 0.15 eV, or 7% of HSE06's gap.", "states": [{"charge": 2, "method": "HSE06", "net_spin_μB": 0, "structure": "One Se lies in the sheet's middle plane, in a hollow, with 4 In at 2.81 (×2) and 2.83 (×2) Å. Of the host's atoms, these have drawn apart: In–In from 2.80 to 4.34 Å and In–In from 2.80 to 4.36 Å.", "Bader_charges_e": ["Se -1.03"], "one_electron_levels_in_the_gap_eV": {"HSE06": ["1.78: empty, 53% on Se, 46% on In", "1.87: empty, 55% on Se, 45% on In"], "r²SCAN+rVV10 with spin–orbit coupling": ["1.37 (×2): empty", "1.46 (×2): empty"]}, "charge_correction_eV": 2.76, "nearest_atoms": ["Se 0.00 0.00 0.00", "In -0.72 1.64 -2.17", "In -0.72 1.64 2.18", "In 1.07 -1.47 -2.17", "In 1.07 -1.47 2.19", "In -2.94 -1.71 -1.40", "In -2.94 -1.71 1.39", "Se 1.47 0.83 3.31", "Se 1.47 0.83 -3.31", "In 3.22 1.84 -1.43", "In 3.22 1.84 1.43"]}, {"charge": 1, "method": "HSE06", "net_spin_μB": 1, "structure": "One Se lies in the sheet's middle plane, bridging two atoms, with 2 In at 2.58 Å. Of the host's atoms, these have drawn apart: In–In from 2.80 to 4.69 Å.", "largest_moments_μB": ["In 0.16", "In 0.16", "Se 0.16", "Se 0.13", "Se 0.13", "Se 0.06", "Se 0.05"], "Bader_charges_e": ["Se -0.95"], "one_electron_levels_in_the_gap_eV": {"HSE06": ["0.75: down, empty, 59% on Se, 41% on In"], "r²SCAN+rVV10 with spin–orbit coupling": ["0.29: empty"]}, "charge_correction_eV": 0.7, "nearest_atoms": ["Se 0.00 0.00 0.00", "In 1.04 -0.21 2.35", "In 1.04 -0.21 -2.35", "In -2.76 -0.31 -1.54", "In -2.76 -0.32 1.54", "In -0.75 3.29 -1.40", "In -0.75 3.29 1.40", "Se -1.06 -1.59 3.12", "Se -1.06 -1.59 -3.12", "Se 1.17 2.31 2.99", "Se 1.17 2.31 -2.99", "In -0.90 -3.68 1.42", "In -0.90 -3.68 -1.42"]}, {"charge": 0, "method": "HSE06", "net_spin_μB": 0, "structure": "One Se lies in the sheet's middle plane, bridging two atoms, with 2 In at 2.52 Å. Of the host's atoms, these have drawn apart: In–In from 2.80 to 4.71 Å.", "Bader_charges_e": ["Se -1.00"], "one_electron_levels_in_the_gap_eV": {"HSE06": ["0.07: filled, 70% on Se, 30% on In", "0.10: filled, 65% on Se, 35% on In"], "r²SCAN+rVV10 with spin–orbit coupling": ["0.08 (×2): filled", "0.11 (×2): filled"]}, "nearest_atoms": ["Se 0.00 0.00 0.00", "In 0.78 -0.45 2.35", "In 0.78 -0.45 -2.35", "In -1.08 3.00 1.41", "In -1.08 3.00 -1.41", "In -3.14 -0.57 -1.40", "In -3.14 -0.57 1.41", "Se 0.84 2.07 3.05", "Se 0.84 2.07 -3.05", "Se -1.38 -1.77 3.05", "Se -1.38 -1.77 -3.05"]}], "lowest_neutral_shapes_of_the_search": [{"method": "r²SCAN+rVV10, roughly, in the small cell", "above_the_lowest_eV": 0.0, "net_spin_μB": 0, "structure": "One Se lies in the sheet's middle plane, bridging two atoms, with 2 In at 2.53 Å. Of the host's atoms, these have drawn apart: In–In from 2.78 to 4.73 Å."}, {"method": "r²SCAN+rVV10, roughly, in the small cell", "above_the_lowest_eV": 1.93, "net_spin_μB": 0, "structure": "One Se lies 0.84 Å from the sheet's middle plane, bridging two atoms, with 1 Se at 2.40 Å and 3 In at 2.53, 2.96 and 3.06 Å. Of the host's atoms, these have drawn apart: In–Se from 2.64 to 4.11 Å."}], "run_times": ["r²SCAN+rVV10 single point in our DFT code (36 atoms): 12 s on 4 vCPUs (AMD EPYC).", "r²SCAN+rVV10 rough relaxations of the search, up to eight in turn, in our DFT code, 16 runs (37 atoms): 33 to 919 s each on 4 vCPUs (AMD EPYC).", "relaxations with a learned potential, and not DFT (37 atoms): 12 s on one shared H100.", "relaxations with the learned potential PET-MAD, and not DFT (37 atoms): 106 s on 16 vCPUs (AMD EPYC).", "r²SCAN+rVV10 single point in our DFT code, 5 runs (144 to 145 atoms): 79 to 185 s each on 16 vCPUs (AMD EPYC).", "r²SCAN+rVV10 relaxation in our DFT code, 14 runs (145 atoms): 133 to 982 s each on 16 vCPUs (AMD EPYC, AMD EPYC 9755, Intel Xeon).", "HSE06 single point in our DFT code (144 atoms): 15 s on one H200.", "HSE06 relaxation in our DFT code, 5 runs (145 atoms): 12 to 59 s each on one H200.", "HSE06 relaxation in our DFT code, 3 runs (145 atoms): 15 to 23 s each on one H100.", "HSE06 search for a lower electronic state in our DFT code, 3 runs (145 atoms): 45 to 58 s each on one H200.", "r²SCAN+rVV10 search for a lower electronic state in our DFT code, 3 runs (145 atoms): 317 to 502 s each on 16 vCPUs (AMD EPYC).", "screened hybrid single point in our DFT code (144 atoms): 53 s on one H200.", "screened hybrid single point with a search for a lower electronic state in our DFT code (145 atoms): 70 s on one H200.", "rev-vdW-DF2 single point in our DFT code (144 atoms): 48 s on 16 vCPUs (AMD EPYC).", "rev-vdW-DF2 relaxation with a search for a lower electronic state in our DFT code, 3 runs (145 atoms): 145 to 390 s each on 16 vCPUs (AMD EPYC).", "r²SCAN+rVV10 spin–orbit single point in our DFT code (144 atoms): 18 s on one H200.", "r²SCAN+rVV10 spin–orbit single point with a search for a lower electronic state in our DFT code, 2 runs (145 atoms): 16 to 48 s each on one H200.", "screened hybrid single point with a search for a lower electronic state in our DFT code, 2 runs (145 atoms): 80 to 178 s each on one H100.", "r²SCAN+rVV10 spin–orbit single point with a search for a lower electronic state in our DFT code (145 atoms): 21 s on one H100."]}